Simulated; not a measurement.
{"formula": "C7H6O4", "space_group": "P-1", "property": "relaxed structure and formation energy", "method": {"name": "r²SCAN+rVV10", "program": "dft", "known_error": "On molecular and organic crystals with hydrogen in our tests, none with a Hubbard U, it put 14 formation energies 0.1 eV per atom below their measured enthalpies, and made volumes 5% too small, on average. Its competing phases and elements may have used any of our builds. Put on one zero, their energies agreed within 0.13 meV per atom in nine of ten, but about one magnetic run in fifty ended in another state."}, "notes": ["The hull is built from a list of measured and predicted phases of these elements, in the same method. Most of those were relaxed by a learned potential and then loosely by DFT, which in a few left the potential's cell as it was.", "The formation energy leaves out zero-point energy, which matters with so much hydrogen.", "The cohesive energy is relative to free atoms, and not to free molecules.", "An organic compound can lie far above the hull and still keep, since its bonds change only over high barriers.", "The groups are judged by their atoms' distances, and leave out bonds to metals.", "A label such as C1 counts that element's sites, in the structure's order.", "The formation energy is relative to graphite, H₂ molecules and O₂ molecules.", "Our list of phases has no other structure of this formula, so none was compared.", "In a crystal of molecules, the gap in r²SCAN+rVV10 was typically 35 to 45% narrower than by G₀W₀ in our tests."], "structure": {"cell": {"a": 8.225, "b": 9.299, "c": 9.778, "alpha": 67.27, "beta": 68.44, "gamma": 65.69}, "sites": [["C", "2i", 0.0147, 0.1972, 0.4669], ["C", "2i", 0.045, 0.6354, 0.6092], ["C", "2i", 0.0458, 0.1473, 0.0784], ["C", "2i", 0.0717, 0.46, 0.3424], ["C", "2i", 0.1313, 0.2616, 0.0433], ["C", "2i", 0.1279, 0.9829, 0.1487], ["C", "2i", 0.1869, 0.1252, 0.4961], ["C", "2i", 0.2278, 0.5561, 0.6389], ["C", "2i", 0.247, 0.3842, 0.3711], ["C", "2i", 0.2935, 0.934, 0.1855], ["C", "2i", 0.2995, 0.2145, 0.0795], ["C", "2i", 0.3035, 0.2192, 0.4482], ["C", "2i", 0.3807, 0.0492, 0.1535], ["C", "2i", 0.391, 0.3347, 0.0419], ["H", "2i", 0.0788, 0.8726, 0.495], ["H", "2i", 0.084, 0.8153, 0.9498], ["H", "2i", 0.1039, 0.3444, 0.7332], ["H", "2i", 0.0707, 0.3885, -0.0139], ["H", "2i", 0.0647, 0.89, 0.1765], ["H", "2i", 0.2311, -0.0038, 0.5574], ["H", "2i", 0.3056, 0.5927, 0.2907], ["H", "2i", 0.3708, 0.564, 0.96], ["H", "2i", 0.4406, 0.5952, 0.6343], ["H", "2i", 0.4382, 0.1655, 0.4721], ["H", "2i", 0.4155, 0.9127, 0.8407], ["H", "2i", 0.491, 0.746, 0.2678], ["O", "2i", 0.0265, 0.6209, 0.2692], ["O", "2i", 0.2907, 0.4049, 0.6898], ["O", "2i", 0.303, 0.4869, 0.9782], ["O", "2i", 0.3199, 0.6566, 0.6072], ["O", "2i", 0.3638, 0.4735, 0.3215], ["O", "2i", 0.369, 0.773, 0.2532], ["O", "2i", 0.4614, 0.007, 0.8037], ["O", "2i", 0.4565, 0.7043, 0.9315]], "relaxed_in": "r²SCAN+rVV10", "before_relaxation": {"source": "a measured one from the Crystallography Open Database", "space_group": "P-1", "cell": {"a": 8.291, "b": 9.431, "c": 10.307, "alpha": 67.1, "beta": 69.71, "gamma": 66.25}, "sites": [["C", "2i", 0.0198, 0.2013, 0.4623], ["C", "2i", 0.0369, 0.6353, 0.6117], ["C", "2i", 0.0505, 0.1416, 0.0856], ["C", "2i", 0.0786, 0.4577, 0.3444], ["C", "2i", 0.1325, 0.2568, 0.0516], ["C", "2i", 0.1332, 0.981, 0.1515], ["C", "2i", 0.1889, 0.1305, 0.493], ["C", "2i", 0.217, 0.5555, 0.6442], ["C", "2i", 0.2497, 0.383, 0.376], ["C", "2i", 0.2977, 0.9353, 0.1843], ["C", "2i", 0.3002, 0.2119, 0.084], ["C", "2i", 0.3034, 0.2219, 0.4496], ["C", "2i", 0.3829, 0.05, 0.1526], ["C", "2i", 0.3904, 0.333, 0.0461], ["H", "2i", 0.0547, 0.8615, 0.5102], ["H", "2i", 0.0591, 0.8286, 0.9363], ["H", "2i", 0.0687, 0.3468, 0.733], ["H", "2i", 0.0768, 0.363, 0.0084], ["H", "2i", 0.0766, 0.905, 0.1747], ["H", "2i", 0.226, 0.0219, 0.542], ["H", "2i", 0.3087, 0.5686, 0.3114], ["H", "2i", 0.3493, 0.5485, 0.9738], ["H", "2i", 0.4106, 0.6131, 0.6305], ["H", "2i", 0.4147, 0.1754, 0.472], ["H", "2i", 0.4164, 0.9119, 0.8396], ["H", "2i", 0.4847, 0.7603, 0.2572], ["O", "2i", 0.0372, 0.618, 0.2719], ["O", "2i", 0.2777, 0.4101, 0.6966], ["O", "2i", 0.2991, 0.4814, 0.9857], ["O", "2i", 0.3088, 0.6566, 0.6113], ["O", "2i", 0.3654, 0.4722, 0.3329], ["O", "2i", 0.3772, 0.7746, 0.2481], ["O", "2i", 0.4567, 0.0067, 0.8084], ["O", "2i", 0.4599, 0.7021, 0.9296]]}}, "values": {"formation_energy_eV_per_atom": -0.514, "energy_above_hull_meV_per_atom": 173, "cohesive_energy_eV_per_atom": 5.18, "band_gap_eV": 2.59, "gap_is_direct": true, "least_direct_gap_eV": 2.59, "density_g_per_cm3": 1.68, "volume_Å3_per_atom": 8.95, "magnetic_order": "none", "covalent_groups_of_non_metals_per_formula_unit": {"C7H6O4": 1}, "dimensions_of_bonding": 0, "is_polar": false, "nearest_neighbours_Å": {"H–O": 0.98, "C–H": 1.08, "C–O": 1.24, "C–C": 1.38}, "neighbours": {"C1, C3, C5, C6, C7 and C12": "1 H at 1.08 Å and 2 C at 1.38 to 1.40 Å (C–C–C 120 to 121°)", "C2 and C11": "3 C at 1.40 to 1.46 Å", "C4, C9, C10 and C13": "1 O at 1.34 to 1.36 Å and 2 C at 1.38 to 1.41 Å", "C8 and C14": "2 O at 1.24 to 1.32 Å (122 to 123° apart) and 1 C at 1.46 Å", "H1, H2, H4, H5, H6 and H10": "1 C at 1.08 Å", "H3, H8, H9 and H11": "1 O at 0.98 to 1.01 Å, facing 1 O at 1.61 to 1.73 Å (O–H···O 146 to 173°)", "H7 and H12": "1 O at 0.98 Å, facing 1 O at 1.82 to 1.84 Å (O–H···O 136 to 151°)", "O1, O3, O4, O5, O6 and O7": "1 H at 0.98 to 1.01 Å and 1 C at 1.31 to 1.36 Å", "O2 and O8": "1 C at 1.24 to 1.25 Å"}, "lowest_mixture_of_other_formulas": [{"formula": "H2O", "space_group": "R-3", "share_of_atoms": 0.529, "formation_energy_eV_per_atom": -1.067, "structure_is_from": "the Materials Project"}, {"formula": "C", "share_of_atoms": 0.382}, {"formula": "CO2", "space_group": "Pa-3", "share_of_atoms": 0.088, "formation_energy_eV_per_atom": -1.384, "structure_is_from": "the Materials Project"}], "energy_above_that_mixture_meV_per_atom": 173}, "measured": ["Measured at 296 K: a = 8.291 Å, b = 9.431 Å, c = 10.307 Å, α = 67.10°, β = 69.71° and γ = 66.25° (Okabe and Kyoyama, Acta Crystallographica E, 2001; COD 2200756). The relaxed volume is 8.0% smaller. In the measured cell, the relaxed fractional coordinates put every atom but H within 0.12 Å of its measured place, and every H within 0.29 Å. A measured place of H is often rough, above all where it was found with X-rays, which hardly see H and put it too near the atom that it is bonded to."], "notes_on_the_results": {"notes": ["DFT reaches this structure both by itself and after a learned potential has taken the relaxation's first steps. No distortion of lower symmetry was looked for, except any that an order of spins or orbitals brings, so the crystal may be unstable against one.", "Its volume ends 8% smaller than in the measured structure from which it began. The calculation leaves out thermal and zero-point expansion.", "The strongest bonds, judged by their lengths, form separate C₇H₆O₄ groups, and the shortest contact between those is H–O at 1.61 Å. Between atoms other than H it is O–O at 2.61 Å.", "No moments survive from a start with parallel spins.", "The band gap is direct, at the zone-boundary point k = (0.5, 0, 0.5). Here k is in the reciprocal axes of the conventional cell."]}, "run_times": {"relaxation_and_ground_state": ["The learned potential PET-MAD, first guess at the structure, which DFT may not use (68 atoms): 53 s on 4 vCPUs (Intel Xeon).", "r²SCAN+rVV10 single point, 2 runs (68 atoms, spin-polarised): 11 s (18 k-points) and 21 s (3×3×3 k-mesh) on 16 vCPUs (AMD EPYC).", "r²SCAN+rVV10 relaxation, 5 runs (68 atoms): from 8 s (3×3×3 k-mesh, 2 steps) to 58 s (18 k-points, 13 steps) on 16 vCPUs, summing to 2.3 min.", "r²SCAN+rVV10 single point with band energies, 3 runs (68 atoms, 3×3×3 k-mesh): from 10 s (bands at 24 k-points) to 38 s (bands at 45 k-points) on 16 vCPUs, summing to 68 s.", "Together these used 67 vCPU-minutes."]}}